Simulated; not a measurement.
{"formula": "Hf6NbZn5", "space_group": "Immm", "property": "optical response and colour of a metal", "method": {"name": "r²SCAN", "program": "dft", "known_error": "In our tests on 21 metals, its reflectance near 633 nm missed the measured one by 4 percentage points in the median, but by 19 to 28 in copper, TiN and AuAl₂, and in an earlier test by 38 in VN."}, "notes": ["The spectrum is that of independent particles, without local fields or spin–orbit coupling. The free electrons' damping isn't calculated, but taken as 0.1 eV. The transitions between bands are smeared by 0.1 eV, and their lifetimes, which would smooth peaks and dips, are left out.", "A reflectance is a flat surface's at normal incidence, and the colour is that of its mirror reflection in daylight. They and ε are means over polarisations. The film is free-standing and has that mean ε, and the sunlight is AM1.5G. The sphere is far smaller than the wavelength, and a value for a range is a mean over photon energy.", "The lowest plasmon is taken as the first energy at which ε₁ rises through zero with an ε₂ under 2, or under 5 if that zero is sharp. The strongest peak of energy loss can lie far higher. Over 8 eV ε₁ often grazes zero, so the plasmon can be many eV wide, and another zero could have counted. Its energy hasn't been tested against measurement."], "structure": {"cell": {"a": 4.71, "b": 6.569, "c": 14.088}, "sites": [["Hf", "4g", 0, 0.2523, 0], ["Hf", "8l", 0, 0.25, 0.3329], ["Nb", "2b", 0, 0.5, 0.5], ["Zn", "2c", 0.5, 0.5, 0], ["Zn", "4i", 0, 0, 0.1623], ["Zn", "4j", 0.5, 0, 0.3325]], "relaxed_in": "r²SCAN", "starting_structure": "a calculated one from the Alexandria database"}, "values": {"unscreened_plasma_energy_of_free_electrons_eV": 2.61, "least_unscreened_plasma_energy_over_polarisations_eV": 2.35, "polarisation_of_plasmon_and_onset": "along b", "lowest_plasmon_eV": 16.4, "interband_onset_eV": null, "reflectance_percent": {"450 nm": 53, "550 nm": 53, "633 nm": 53, "650 nm": 54}, "permittivity_at_633_nm": {"ε1": 5.0, "ε2": 23}, "interband_ε2": {"0.5 eV": 57, "0.75 eV": 27, "1 eV": 24, "1.25 eV": 27, "1.5 eV": 29, "2 eV": 23, "3 eV": 18, "5 eV": 7.0}, "colour_CIELAB": {"L*": 78, "a*": 0, "b*": 0, "C*": 1}, "sunlight_absorbed_by_an_opaque_piece_percent": 45, "daylight_through_a_10_nm_film_percent": 20, "width_of_hyperbolic_range_eV": 0.0, "absorption_of_a_small_sphere_in_water_um2_per_um3": {"400 to 700 nm": 12, "700 to 1350 nm": 4.2}, "mean_interband_ε2_from_800_to_2500_nm": 30}, "ground_state": {"method": "r²SCAN", "program": "dft", "energy_above_hull_meV_per_atom": 23, "magnetic_order": "none"}, "notes_on_the_results": {"notes": ["The free electrons' plasma energy is 2.61 eV (2.7 along a, 2.8 along b and 2.4 along c). The plasmon is given for light polarised along b, where the crystal conducts best. That polarisation's ε₁ first rises through zero at 0.80 eV, but with an ε₂ of 23 that is too damped to count as a plasmon. The lowest zero that is sharp, or has little loss, is the plasmon at 16.40 eV.", "Up to 8 eV, the mean ε₂ of the transitions between bands has a local peak of 29 at 1.4 eV. For light polarised along b, the ε₂ of the transitions between bands is already over 1 at 0.3 eV, the lowest energy that is looked at, so no onset is given. A clear window, in which it stays under 1 just above the plasmon, is looked for only where the plasmon lies under 5 eV.", "The absorption of a small sphere of it in water has no strong, clear peak between 0.5 and 5 eV, but rises to 73 μm² per μm³ by 5 eV. The sphere's plasmon needs ε₁ near −3.5 and a small ε₂.", "From 2.79 eV to 2.89 eV, ε₁ is negative for one polarisation and positive for another, and that is the widest of several such stretches. But to count as hyperbolic it has to be larger in size than ε₂ in both, and no such range is 0.05 eV wide. Within that stretch it comes nearest at 2.81 eV, where ε is −0.18 + 20i along a, 0.71 + 20i along b and −0.81 + 21i along c."]}, "run_times": {"this_property": ["r²SCAN single point with independent-particle optics (12 atoms, 243 k-points, 215 bands, k·p interpolation between the k-points): 4.4 min on 4 vCPUs (Intel Xeon)."]}}